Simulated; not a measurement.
{"formula": "RbCdTiCl6", "space_group": "Cc", "property": "magnetic ordering temperature, exchange couplings and magnons", "method": {"name": "r²SCAN+U+rVV10 (U = 1.4 eV on Ti) fit to collinear orders' energies, with a classical Monte Carlo", "program": "The DFT code and UppASD 6.0.2", "known_error": "On oxides and fluorides with a U it was mostly too low, and came within a quarter of the measured ordering temperature for 7 of 9 in our first test but only 1 of 11 in a second, where it gave 0.1 to 2 times the measured one, and it was far too high for a ferromagnetic iodide."}, "notes": ["These values belong to the calculated collinear order, which may well not be the real one, and another order would have others.", "The couplings are from the energies of collinear orders, with the relaxed crystal held. 14 runs were made, in cells of up to 36 atoms. The k-meshes have 8 to 16 points.", "The model leaves out anisotropy, which can hold a collinear order against a small gain.", "The Curie–Weiss temperature is much rougher than an ordering temperature, and can have the wrong sign where couplings compete.", "A coupling's neighbours are the number of such pairs that an atom of its first site has, on average.", "With the same couplings, quantum spins S would have mean-field and Curie–Weiss temperatures (S + 1)/S times as large as these classical ones.", "With a U the couplings and magnons may still be too strong. Classical spins order too low, which can hide that in the temperature.", "The remaining notes are on the crystal's structure and ground state.", "In our tests on five chlorides and bromides, the gap in r²SCAN with a U was up to 1.5 eV too narrow.", "r²SCAN+U+rVV10 can choose the wrong magnetic order, or give one to a crystal that really has none.", "A U can give moments to a compound with one d electron that really has none, as it does the metal SrVO₃, and VO₂, whose ions really pair.", "With a U, an order of the d orbitals can distort a crystal far more than it really does."], "caution": "Some of these results are doubtful; see the notes after them.", "structure": {"cell": {"a": 6.592, "b": 11.523, "c": 14.053, "beta": 90.46}, "sites": [["Rb", "4a", 0, 0.0007, 0], ["Cd", "4a", 0.005, 0.337, 0.7498], ["Ti", "4a", 0.0004, 0.3333, 0.2501], ["Cl", "4a", 0.1237, 0.4889, 0.1458], ["Cl", "4a", 0.1706, 0.1899, 0.1497], ["Cl", "4a", 0.2012, 0.1813, 0.6488], ["Cl", "4a", 0.3022, 0.3184, 0.3501], ["Cl", "4a", 0.3282, 0.3072, 0.8543], ["Cl", "4a", 0.3723, 0.012, 0.8511]], "relaxed_in": "r²SCAN+U+rVV10 (U = 1.4 eV on Ti)", "starting_structure": "a calculated one from the Alexandria database"}, "values": {"curie_temperature_K": null, "mean_field_temperature_K": null, "curie_weiss_temperature_K": -0.74, "model_keeps_the_order": false, "magnon_bandwidth_meV": null, "mean_spins_with_what_they_induce_μB": {"Ti": 1.0}, "chief_couplings": [{"pair": "Ti–Ti", "distance_Å": 6.59, "neighbours": 2, "J_meV": 0.05}, {"pair": "Ti–Ti", "distance_Å": 6.64, "neighbours": 2, "J_meV": -0.2}, {"pair": "Ti–Ti", "distance_Å": 6.64, "neighbours": 2, "J_meV": 0.05}, {"pair": "Ti–Ti", "distance_Å": 7.97, "neighbours": 2, "J_meV": 0.0}, {"pair": "Ti–Ti", "distance_Å": 8.01, "neighbours": 2, "J_meV": 0.01}]}, "ground_state": {"method": "r²SCAN+U+rVV10", "program": "dft", "energy_above_hull_meV_per_atom": 29, "magnetic_order": "ferromagnetic", "kind_of_order_is_decided_in_this_method": false}, "notes_on_the_results": {"notes": ["They are fitted to E = −Σ J e·e over pairs of unit vectors, so a positive J favours parallel spins. There are 6 couplings, out to 8.0 Å, which take in those of longer bonds. Of the couplings, 1 is too small to tell from none, and taken as none. The fit misses the energies by 0.00 meV per spin, where those energies span 0.40 meV per spin. One of the orders lies 0.30 meV per spin below the calculated order.", "All of one atom's couplings add up to: Ti −0.19 meV.", "Cooled in UppASD, the model ends in a spiral or canted state, 0.30 meV per spin below this order. In that state the Ti–Ti pairs at 6.59 Å that are parallel in this order have a mean cosine of −0.44, and the Ti–Ti pairs at 6.64 Å that are parallel in this order have a mean cosine of −0.14.", "In a classical Monte Carlo (UppASD) the cooled state orders at 0.16 K, against 1.6 K in mean field. Since that state isn't the collinear order that was calculated, neither of its temperatures is given as a value. In one direction its order has next to no stiffness, since its layers or chains are hardly coupled or since couplings cancel, and a lone layer or chain of such spins never quite orders. So the Monte Carlo's figure is only an estimate: the temperature at which the order spreads across the finite sample that was simulated, or across one of its layers. Whether and where the real crystal orders would depend on its anisotropy and on quantum fluctuations, which are left out.", "The remaining notes are on the crystal's structure and ground state.", "The crystal's structure is within 0.1 Å of space group C2/c.", "The crystal's relaxation began in space group P-31c with 18 atoms in the primitive cell, and didn't keep that symmetry.", "The magnetic order is undecided, since the lowest states are too close to rank with confidence.", "The gap depends on the order: in r²SCAN+U+rVV10 and on the same k-points, another state, with opposed spins and no net moment, has a gap that is 0.12 eV wider."]}, "run_times": {"this_property": ["r²SCAN+U+rVV10 single point, 13 runs (spin-polarised): from 12 s (18 atoms, 16 k-points) to 56 s (36 atoms, 8 k-points) on 16 vCPUs (Intel Xeon), summing to 7.2 min.", "r²SCAN+U+rVV10 single point (18 atoms, 16 k-points, spin-polarised): 17 s on 4 vCPUs (AMD EPYC).", "UppASD, classical Heisenberg Monte Carlo temperature scan with the model's ground state (2 spins and 10 couplings per cell, supercells of some thousands of spins): 25 s on 16 vCPUs (Intel Xeon).", "Together these used 2.0 vCPU-hours."]}}